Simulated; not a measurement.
{"formula": "Co3Al2B2", "space_group": "Cmmm", "property": "phonon-limited electrical resistivity", "method": {"name": "An attempt at harmonic phonons and their coupling to each spin's electrons by linear response in PBEsol, without spin–orbit coupling", "program": "dft", "known_error": "It leaves out magnons and disorder of the spins, and in our tests it gave 0.24 to 0.79 times the measured resistivities of seven magnets that are ordered at 300 K, and Fe's current a polarisation of 21%, against 77% measured in a film (arXiv:2412.20531)."}, "notes": ["It's in PBEsol since we don't run r²SCAN's linear response on magnets.", "The remaining notes are on the crystal's structure and ground state.", "r²SCAN puts the magnetic metals Cr, Fe and Co too low in energy beside many of their compounds, so one that has been made can seem unstable, most of all where that element is among its competing phases.", "r²SCAN can give a metal moments that are too large, or that the real one lacks, and can choose the wrong order."], "structure": {"cell": {"a": 2.96, "b": 16.533, "c": 2.763}, "sites": [["Co", "2a", 0, 0, 0], ["Co", "4i", 0, 0.1819, 0], ["Al", "4j", 0, 0.4176, 0.5], ["B", "4j", 0, 0.279, 0.5]], "relaxed_in": "r²SCAN", "starting_structure": "a calculated one, made by putting other elements into a structure from the Materials Project or the Crystallography Open Database and relaxing it with the learned potential PET-OMat"}, "values": {"resistivity_300K_microohm_cm": null}, "ground_state": {"method": "r²SCAN", "program": "dft", "energy_above_hull_meV_per_atom": 46, "magnetic_order": "ferromagnetic"}, "notes_on_the_results": {"notes": ["No value is given. PBEsol loses its moments, so the response would be of another state than the ground state's. Either state may be the real one."]}, "run_times": {"this_property": ["PBEsol single point, 3 runs (7 atoms): from 7 s (120 k-points, spin-polarised) to 15 s (1,248 k-points, spin-polarised) on 4 vCPUs (AMD EPYC), summing to 31 s.", "PBEsol relaxation (7 atoms, 640 k-points, spin-polarised, 7 steps): 10 s on 16 vCPUs (AMD EPYC).", "Together these used 4.7 vCPU-minutes."]}}